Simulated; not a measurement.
{"step": "Ru(acac)3* → Ru(CH3C(O)CHC(CH2)O)(acac)2* + H*", "abbreviations": {"acac": "acetylacetonate, C5H7O2"}, "face": "Ru(0001)", "about": "Part of a network of reactions for the thermal atomic layer deposition of Ru on itself. The slab was cut from the crystal at rev-vdW-DF2's lattice (a = 2.711, c = 4.276 Å), and is 6.4 Å thick, with its lowest 50% of atoms held. In rev-vdW-DF2's tests of this slab with Cl, CO and an adatom, a finer k-mesh than the energies' moved an energy of adsorption by up to 0.01 eV (0.5%), a wider cell (where the site was the same) by 0.01 eV (0.6%), and more held layers by 0.07 eV (3.3%), where the percentages are of those energies' mean size.", "method": "Plane-wave PAW DFT in our DFT code. rev-vdW-DF2 made the structures and vibrations, from starts that learned potentials proposed, and r²SCAN+rVV10, optB88-vdW and RPBE are single points on those structures. optB88-vdW is close kin to rev-vdW-DF2, so their agreement shows little, and RPBE has no dispersion, so it binds large fragments too weakly. A star marks what is adsorbed. Each fragment is alone in its cell on a clean face, where a film that grows is crowded and rough. Energies are electronic, with no zero-point energy unless they say so. The slab is Ru100, with its lowest 50 atoms held, in a cell of 1.59 nm² by 27.5 Å, with a dipole correction. Its k-mesh is 2×2 shifted for structures and 3×3 shifted for energies, which are extrapolated from a Gaussian smearing of 0.2 eV. Each energy had a search for lower electronic states. rev-vdW-DF2's also tested for a magnet, and the other methods have spin only where it found one. Wavenumbers are with the slab held still, so by the reduced mass the stretch of a bond to one of its atoms is too low, by up to about half where that atom is much the lighter. Reactants and products are each at their lowest found, and apart, from runs that aren't among those timed here. For a metal complex that any cycle doses, a whole silane, H2, O2, O3 and N2O, that is only among the forms in which it lands from the gas. Free molecules and solids were relaxed in rev-vdW-DF2 too, in cells and meshes of their own, and each method has one cutoff for them and the slab. Atoms count as bonded within 1.22 times the sum of their covalent radii plus 0.1 Å, and hollows of different stacking aren't told apart.", "search": "The learned potential PET-MAD began 18 scans and 40 guesses with the bonds half made, and refined the lowest, which it also tried at 24 other places. Another learned potential climbed from 32 copies of the lowest tops. DFT tried 3 of the lowest paths, and a lower one may exist. Moves between sites and conformers are taken to be faster than the step. One calculator jumped between all these structures, which is the likely cause of any warning on its trajectory's energy.", "known_errors": ["Against 15 barriers of small molecules on Ru, Rh, Ir and NiAl, derived from measurements (three are those of functionals that match molecular beams, one of them RPBE), the mean absolute error was 0.41 eV (46% of the mean size) in rev-vdW-DF2, 0.50 (55%) in r²SCAN+rVV10, 0.35 (39%) in optB88-vdW and 0.16 (18%) in RPBE. On average rev-vdW-DF2 put the 7 from the gas 0.56 eV (77%) too low, the 5 splittings on the surface 0.29 eV (31%) too low and the 3 recombinations 0.28 eV (22%) too high. In rev-vdW-DF2, 29 differences between them of over 0.2 eV (0.87 on average) were 58% off, and 86% had the right sign. So rev-vdW-DF2 missed our pass mark (0.2 eV and 25%, with differences under 50% off and 85% right in sign). RPBE met it. Trends between faces are barely tested. No measured case had a halogen, a precursor or a large ligand, or was on Mo or a silicide.", "In all 26 whole reactions that were checked against tabulated enthalpies (of metal halides, carbonyls and RuO₄), all four methods put the way from the gaseous precursor to the film too far uphill, by a mean 1.6 to 1.9 eV a molecule (47% to 57% of the mean size). Their spread doesn't show this error, and how it's shared among the steps is unknown.", "A random 162 steps were searched again on PET-MAD alone, about three times as hard and from another seed. In rev-vdW-DF2 its top was over 0.1 eV lower (about 14% of a typical barrier) in 24, and that much higher in 11. Only 10 of the lower ones were converged saddles that lead to the products, and those were at most 0.5 eV lower.", "As a test of the program alone, VASP made r²SCAN+rVV10 single points on the same structures for 1099 steps of smaller fragments without spin. Its barriers differed from our DFT code's by a mean 0.004 eV (0.6% of their mean size), and by at most 0.03."], "outcome": "The top is a saddle that was converged on DFT's forces, with a negative curvature along its mode. DFT relaxations from its two sides gave the structures before and after it. Those could stop at 0.05 eV/Å, so either may be a shelf and no true minimum.", "top_above_the_reactants_eV": {"rev-vdW-DF2": 0.24, "r²SCAN+rVV10": 0.13, "optB88-vdW": 0.34, "RPBE": 0.28, "range": "0.21 eV, 85% of their mean size (0.21 eV without RPBE)"}, "top_above_the_free_molecule_eV": {"rev-vdW-DF2": -3.06, "r²SCAN+rVV10": -3.75, "optB88-vdW": -2.89, "RPBE": 1.29, "range": "5.04 eV, 183% of their mean size (0.86 eV without RPBE)", "signs": "differ, but only by RPBE's"}, "reaction_energy_eV": {"rev-vdW-DF2": -1.77, "r²SCAN+rVV10": -2.25, "optB88-vdW": -1.5, "RPBE": -0.39, "range": "1.86 eV, 126% of their mean size (0.75 eV without RPBE)", "signs": "agree"}, "rates": {"about": "By transition-state theory, at kT/h over the highest in free energy of the top and the two sides, with no tunnelling, diffusion or count of equivalent paths. Where two fragments meet, a constant is per site, and is to be multiplied by both coverages. The adsorbate's atoms vibrate harmonically on a rigid slab, with imaginary modes and those under 50 cm⁻¹ raised to that, which understates the entropy of what is loosely bound.", "°C": [200, 300, 400], "forward": {"rev-vdW-DF2_zero_point_change_to_the_top_eV": -0.13, "rev-vdW-DF2_prefactor_over_the_top_at_300_°C_per_s": "6.3e+12", "log10_rate_constant_per_s": {"rev-vdW-DF2": [11.6, 11.9, 12.0], "r²SCAN+rVV10": [12.8, 12.8, 12.8], "optB88-vdW": [10.5, 10.9, 11.3], "RPBE": [11.2, 11.5, 11.7], "range": [2.3, 1.9, 1.5], "range_without_RPBE": [2.3, 1.9, 1.5]}}, "backward": {"rev-vdW-DF2_zero_point_change_to_the_top_eV": 0.08, "rev-vdW-DF2_prefactor_over_the_top_at_300_°C_per_s": "1.5e+14", "log10_rate_constant_per_s": {"rev-vdW-DF2": [-8.1, -4.2, -1.4], "r²SCAN+rVV10": [-12.1, -7.5, -4.3], "optB88-vdW": [-6.4, -2.8, -0.3], "RPBE": [6.1, 7.6, 8.6], "range": [18.2, 15.1, 12.9], "range_without_RPBE": [5.7, 4.7, 4.0]}}, "from_the_gas": {"about": "Of an ideal gas that is trapped at every collision, and then either leaves or takes this step, on 15 sites a nm².", "collisions_per_site_and_s_at_10_Pa": [4000.0, 3700.0, 3400.0], "log10_chance_per_collision": {"rev-vdW-DF2": [0.0, 0.0, 0.0], "r²SCAN+rVV10": [0.0, 0.0, 0.0], "optB88-vdW": [0.0, 0.0, 0.0], "RPBE": [-22.2, -20.1, -18.6], "range": [22.2, 20.1, 18.6], "range_without_RPBE": [0.0, 0.0, 0.0]}}}, "in_rev-vdW-DF2": {"apart": {"Ru(acac)3*": "Ru to 1 Ru; C to 1 Ru (×5); O to 1 Ru (×3)", "Ru(CH3C(O)CHC(CH2)O)(acac)2*": "Ru to 2 Ru; C to 1 Ru (×6); O to 1 Ru (×5); H to 1 Ru", "H*": "H to 3 Ru"}, "along_the_path": {"before": {"eV_against_the_top_on_the_structures_mesh": -0.05, "parting_C2–H4_Å": 1.19, "bonded": "C to 1 Ru (×6); H to 1 Ru; O to 1 Ru (×3)"}, "top": {"eV_against_the_top_on_the_structures_mesh": 0.0, "parting_C2–H4_Å": 1.42, "bonded": "C to 1 Ru (×6); H to 1 Ru; O to 1 Ru (×3)"}, "after": {"eV_against_the_top_on_the_structures_mesh": -0.54, "parting_C2–H4_Å": 2.32, "bonded": "Ru to 1 Ru; C to 1 Ru (×4); H to 3 Ru; O to 1 Ru (×3); H to 1 Ru"}}, "at_the_top": {"bonds_to_the_slab_Å": {"C2–Ru(s)": [2.3], "H4–Ru(s)": [1.72], "C6–Ru(s)": [2.37], "O7–Ru(s)": [2.08], "C8–Ru(s)": [2.18], "C10–Ru(s)": [2.48], "O15–Ru(s)": [2.13], "C34–Ru(s)": [2.16], "O35–Ru(s)": [2.02], "C36–Ru(s)": [2.24]}, "own_bonds_Å": {"C2–C6": 1.45, "Ru1–O7": 2.06, "C6–O7": 1.37, "C6–C8": 1.46, "C8–C10": 1.43, "C10–C11": 1.5, "Ru1–O15": 2.1, "C10–O15": 1.36, "C16–C20": 1.5, "Ru1–O21": 2.01, "C20–O21": 1.28, "C20–C22": 1.41, "C22–C24": 1.4, "C24–C25": 1.5, "Ru1–O29": 2.0, "C24–O29": 1.29, "C30–C34": 1.52, "Ru1–O35": 2.08, "C34–O35": 1.42, "C34–C36": 1.5, "C36–C38": 1.45, "C38–C39": 1.5, "Ru1–O43": 2.04, "C38–O43": 1.27}, "bader_charge_e": -1.12, "bader_charges_e": {"Ru1": 1.44, "C2": -0.09, "C6": 0.49, "O7": -1.03, "C8": -0.09, "C10": 0.51, "C11": -0.01, "O15": -1.04, "C16": 0.02, "C20": 0.75, "O21": -1.06, "C22": -0.06, "C24": 0.7, "C25": 0.02, "O29": -1.06, "C30": 0.03, "C34": 0.35, "O35": -0.98, "C36": -0.17, "C38": 0.78, "C39": 0.01, "O43": -1.07}, "work_function_eV": {"clean": 5.29, "with_it": 3.85}, "d_band_centre_of_the_bonded_atoms_when_clean_eV": -1.46, "largest_move_of_a_slab_atom_Å": 0.14, "wavenumbers_cm-1": "741i 33 47 55 63 75 80 86 87 99 103 112 119 167 170 177 179 191 205 221 239 241 246 250 251 261 271 272 287 302 304 312 323 339 382 385 415 429 433 447 451 466 488 522 535 540 553 575 598 601 617 644 669 674 678 768 776 782 823 837 867 889 919 926 938 943 961 981 990 1000 1002 1010 1014 1015 1018 1056 1058 1082 1111 1129 1159 1183 1222 1254 1259 1261 1293 1327 1335 1339 1347 1349 1365 1390 1396 1404 1410 1417 1417 1419 1420 1423 1425 1445 1460 1470 1499 1524 1682 2554 2682 2895 2914 2932 2946 2948 2980 2992 2998 3001 3005 3014 3018 3033 3045 3049 3049 3072 3107", "structure_Å": "Ru1 0.00 0.00 2.91; C2 1.72 -3.77 2.44; H3 2.64 -4.07 2.93; H4 1.69 -4.81 1.47; H5 0.81 -4.11 2.95; C6 1.66 -2.36 2.07; O7 0.41 -1.81 2.01; C8 2.84 -1.51 2.19; H9 3.71 -2.00 2.64; C10 2.89 -0.08 2.16; C11 4.12 0.60 2.69; H12 4.96 -0.09 2.85; H13 3.85 1.11 3.63; H14 4.48 1.47 2.05; O15 1.81 0.74 2.13; C16 0.49 3.52 5.29; H17 -0.57 3.77 5.44; H18 0.85 4.16 4.46; H19 1.06 3.75 6.19; C20 0.62 2.08 4.88; O21 -0.17 1.73 3.93; C22 1.53 1.23 5.54; H23 2.09 1.66 6.37; C24 1.73 -0.13 5.28; C25 2.63 -0.95 6.15; H26 2.07 -1.80 6.58; H27 3.07 -0.36 6.97; H28 3.44 -1.38 5.54; O29 1.19 -0.80 4.31; C30 -3.60 1.47 3.12; H31 -3.45 2.55 2.97; H32 -3.18 1.19 4.10; H33 -4.68 1.27 3.12; C34 -2.91 0.67 2.02; O35 -1.54 1.03 1.96; C36 -3.13 -0.81 2.05; H37 -4.23 -1.05 2.09; C38 -2.49 -1.58 3.10; C39 -3.08 -2.87 3.57; H40 -2.30 -3.65 3.61; H41 -3.89 -3.21 2.92; H42 -3.47 -2.74 4.60; O43 -1.47 -1.16 3.74; Ru(s) 1.77 -3.72 0.14; Ru(s) 0.36 -1.39 -0.02; Ru(s) 3.16 -1.34 0.04; Ru(s) 1.76 1.03 0.02; Ru(s) -3.64 1.03 0.02; Ru(s) -0.97 1.01 0.03; Ru(s) -2.35 -1.38 0.03"}}, "notes": ["Ru(acac)3* is taken as it lands from the gas, with no full bond from its Ru to the slab. A form with one may be much lower, and may be the one in which it lands on another face.", "Whatever has over nine atoms other than H is in a wider cell than the rest. Each energy is taken against its own cell's clean slab.", "In RPBE the reactant lies above the free molecule at this structure, so that method's rates here mean little."], "run_times": ["a search for a fragment's poses with the learned potential PET-MAD (143 atoms): 813 s on 16 vCPUs (AMD EPYC).", "a search for a step's saddles with the learned potential PET-MAD (143 atoms): 2,492 s on 16 vCPUs (AMD EPYC).", "rev-vdW-DF2 search for a saddle and its ends in our DFT code, with the learned potential PET-MAD choosing the steps, 2 runs (143 atoms): 782 to 3,067 s each on 16 vCPUs (AMD EPYC).", "rev-vdW-DF2 relaxation of a slab in our DFT code (100 atoms): 82 s on 16 vCPUs (AMD EPYC).", "rev-vdW-DF2 single point on a slab in our DFT code, with a search for lower electronic states, 2 runs (100 atoms): 43 to 1,062 s each on 16 vCPUs (AMD EPYC).", "r²SCAN+rVV10 single point on a slab in our DFT code, with a search for lower electronic states, 2 runs (100 to 143 atoms): 330 to 906 s each on 16 vCPUs (AMD EPYC).", "optB88-vdW single point on a slab in our DFT code, with a search for lower electronic states, 2 runs (100 to 143 atoms): 94 to 213 s each on 16 vCPUs (AMD EPYC).", "RPBE single point on a slab in our DFT code, with a search for lower electronic states, 2 runs (100 to 143 atoms): 73 to 177 s each on 16 vCPUs (AMD EPYC).", "searches for saddles and their ends with a learned potential, and not DFT (143 atoms): 26 s on one shared H100.", "rev-vdW-DF2 single point on a slab in our DFT code, with a search for lower electronic states (143 atoms): 517 s on 32 vCPUs (AMD EPYC).", "a run of our DFT code that needed more memory, 8 runs (143 atoms): 375 to 1,347 s each on 16 vCPUs (AMD EPYC).", "rev-vdW-DF2 force constants of an adsorbate by finite differences in our DFT code, 8 runs (143 atoms): 1,268 to 1,878 s each on 32 vCPUs (AMD EPYC)."]}